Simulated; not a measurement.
{"formula": "Sr3HoRhO6", "space_group": "R-3c", "property": "relaxed structure and formation energy", "method": {"name": "r²SCAN", "program": "our DFT code", "known_error": "On compounds of trivalent lanthanides with 4f in the core in our tests, it missed measured volumes by 1.5% and five formation enthalpies by 0.1 eV per atom on average. Its competing phases and elements may have used any of our builds. Put on one zero, their energies agreed within 0.13 meV per atom in nine of ten, but about one magnetic run in fifty ended in another state."}, "notes": ["A learned potential took the relaxation's first steps, and DFT finished it. No distortion of lower symmetry was looked for, except any that an order of spins or orbitals brings, so the crystal may be unstable against one.", "The hull is built from a list of measured and predicted phases of these elements, in the same method. Most of those were relaxed by a learned potential and then loosely by DFT, which in a few left the potential's cell as it was.", "Our list of phases has no other structure of this formula, so none was compared.", "Ho is calculated as trivalent, with its 4f electrons held in the core, so their moment and levels are left out. Its PAW file is pslibrary's, regenerated with an added f projector that was set by agreement with VASP.", "Holding 4f in the core leaves false steps in formation energy from one lanthanide to the next. In our tests against measurement, and relative to La₂O₃, the sesquioxides in plain r²SCAN are bound too weakly by 0.4 eV for each Pr, 0.25 for Nd and 0.1 for Sm, and too strongly by up to 0.1 for Tb to Er and 0.2 for Tm. Gd's and Lu's, with 4f in the valence, are 0.15 and 0.2 too weak on that scale. The steps are smaller in alloys. The energy above the hull mostly cancels these steps. A frozen 4f shell overstates the lanthanides' contraction. In our r²SCAN tests against measured cells, insulators' volumes were typically 2% too large with Pr or Nd and 1 to 2% too small with Dy to Tm, against 0.5% too large with Y, La or Lu.", "The gap in r²SCAN is usually too narrow, but the 4f levels that are left out, above all Pr's and Tb's, can really lie inside a wide gap, and make the real one narrower still."], "values": {"formation_energy_eV_per_atom": -2.843, "energy_above_hull_meV_per_atom": 0, "band_gap_eV": 2.65, "gap_is_direct": false, "least_direct_gap_eV": 2.71, "density_g_per_cm3": 6.69, "volume_Å3_per_atom": 14.14, "magnetic_order_without_4f_moments": "none", "dimensions_of_bonding": 3, "is_polar": false, "nearest_neighbours_Å": {"Rh–O": 2.08, "Ho–O": 2.26, "Sr–O": 2.52}, "neighbours": {"Sr": "8 O at 2.52 to 2.73 Å", "Ho": "6 O at 2.26 Å [HoO₆ trigonal prism]", "Rh": "6 O at 2.08 Å [RhO₆ octahedron, angles 86 to 94°]", "O": "1 Rh at 2.08 Å, 1 Ho at 2.26 Å and 4 Sr at 2.52 to 2.73 Å"}, "shortest_distances_of_other_pairs_Å": {"Ho–Rh": 2.82, "Sr–Rh": 3.24, "Sr–Ho": 3.61, "Sr–Sr": 3.62}, "lowest_mixture_of_other_formulas": [{"formula": "Sr4RhO6", "space_group": "R-3c", "share_of_atoms": 0.562, "formation_energy_eV_per_atom": -2.512, "structure_is_from": "the Materials Project"}, {"formula": "SrHo2O4", "space_group": "Pnma", "share_of_atoms": 0.318, "formation_energy_eV_per_atom": -3.683, "structure_is_from": "the Materials Project"}, {"formula": "Sr6Rh5O15", "space_group": "R32", "share_of_atoms": 0.099, "formation_energy_eV_per_atom": -1.992, "structure_is_from": "the Materials Project"}, {"formula": "Rh", "share_of_atoms": 0.021}], "energy_above_that_mixture_meV_per_atom": -62}, "structure": {"cell": {"a": 9.77, "c": 11.289}, "sites": [["Sr", "18e", 0.3694, 0, 0.25], ["Ho", "6a", 0, 0, 0.25], ["Rh", "6b", 0, 0, 0], ["O", "36f", 0.022, 0.1782, 0.387]], "relaxed_in": "r²SCAN", "before_relaxation": {"source": "a calculated one from the Materials Project", "space_group": "R-3c", "cell": {"a": 9.873, "c": 11.405}, "sites": [["Sr", "18e", 0.3688, 0, 0.25], ["Ho", "6a", 0, 0, 0.25], ["Rh", "6b", 0, 0, 0], ["O", "36f", 0.0222, 0.1786, 0.3864]]}}, "notes_on_the_results": {"notes": ["Through its 8 O, Sr shares faces with 4 Sr and 2 Rh, edges with 4 Sr and 3 Ho, and corners with 4 Sr, 2 Ho and 2 Rh. Through its 6 O, Ho shares faces with 2 Rh, edges with 9 Sr, and corners with 6 Sr. Through its 6 O, Rh shares faces with 6 Sr and 2 Ho, and corners with 6 Sr.", "The formation energy is relative to fcc Sr (ferromagnetic in r²SCAN, unlike the real metal; the moments lower that metal by about 8 meV per Sr atom), hcp Ho (taken without spin, though weak 5d moments would lower that metal by about 20 meV per atom in r²SCAN with 4f frozen), fcc Rh and O₂ molecules.", "The relaxed crystal is itself among the listed phases, one from the Materials Project, and the Materials Project or the COD lists a sample in its space group.", "No moments survive from a start with parallel spins.", "The band gap is indirect, from the zone-boundary point k = (0.5, 0.5, 0) to a point near k = (0.48, 0.05, 0.25). The least direct gap lies at Γ. Here k is in the reciprocal axes of the conventional cell."]}, "run_times": {"relaxation_and_ground_state": ["The learned potential PET-OMat, first guess at the structure, which DFT may not use (22 atoms): 7 s on 4 vCPUs (AMD EPYC).", "Our DFT code, r²SCAN single point, 2 runs (22 atoms): 17 s (32 k-points, spin-polarised) and 17 s (128 k-points) on 4 vCPUs (AMD EPYC).", "Our DFT code, r²SCAN relaxation (22 atoms, 32 k-points, 5 steps): 13 s on 4 vCPUs (AMD EPYC).", "Our DFT code, r²SCAN single point with band energies, 2 runs (22 atoms, 32 k-points): 10 s (bands at 43 k-points) and 13 s (bands at 33 k-points) on 16 vCPUs (AMD EPYC).", "Our DFT code, r²SCAN single point with band energies (22 atoms, 32 k-points, bands at 19 k-points): 20 s on 4 vCPUs (AMD EPYC).", "Together these used 11 vCPU-minutes."]}}